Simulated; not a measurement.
{"formula": "DyPt2Si2", "space_group": "P4/nmm", "property": "plasma frequency and Fermi velocity", "method": {"name": "r²SCAN", "program": "Our DFT code and BoltzTraP2 26.3.1", "known_error": "In our tests on 28 metals, its plasma frequencies missed the measured ones by 13% in the median and were mostly too high, most of all in the magnets Fe and FeSn, at 1.7 and 2.6 times the measured."}, "notes": ["BoltzTraP2 interpolated the bands from 1904 irreducible k-points. The sums over the Fermi surface are at 300 K, without spin–orbit coupling. The plasma frequency is Drude's, unscreened. All electrons are taken to have one mean free path λ, which isn't calculated. Correlations that make electrons heavier are left out.", "The remaining notes are on the crystal's structure and ground state.", "Dy is calculated as trivalent, with its 4f electrons held in the core, so their moment and levels are left out. Its PAW file is pslibrary's, regenerated with an added f projector that was set by agreement with VASP.", "The ground state's values with spin–orbit coupling are our DFT code's without it, plus the changes that VASP finds in r²SCAN, since our DFT code can't add it with our PAW files that hold 4f electrons in the core."], "values": {"plasma_frequency_eV": 5.05, "rms_fermi_velocity_1e5_m_per_s": 6.17, "resistivity_times_mean_free_path_1e-16_ohm_m2": 12.3, "lowest_plasma_frequency_eV": 3.99, "highest_plasma_frequency_eV": 5.51, "resistivity_times_mean_free_path_along_best_axis_1e-16_ohm_m2": 10.4, "resistivity_times_mean_free_path_along_worst_axis_1e-16_ohm_m2": 19.7}, "structure": {"origin_choice": 2, "cell": {"a": 4.164, "c": 9.848}, "sites": [["Dy", "2c", 0.25, 0.25, 0.253], ["Pt", "2a", 0.75, 0.25, 0], ["Pt", "2c", 0.25, 0.25, 0.6245], ["Si", "2b", 0.75, 0.25, 0.5], ["Si", "2c", 0.25, 0.25, 0.866]], "relaxed_in": "r²SCAN", "starting_structure": "a calculated one from the Materials Project"}, "ground_state": {"method": "r²SCAN", "program": "our DFT code", "energy_above_hull_meV_per_atom": 0, "magnetic_order_without_4f_moments": "none"}, "notes_on_the_results": {"notes": ["The plasma frequency is 5.51 eV in the ab plane and 3.99 along c, with a root mean square of 5.05. On their own k-mesh, these sums have 0.44 states per eV and atom at the Fermi level.", "The resistivity times λ is 10.4 × 10⁻¹⁶ Ω m² in the ab plane and 19.7 along c, with a harmonic mean of 12.3."]}, "run_times": {"this_property": ["Our DFT code, r²SCAN single point with band energies (10 atoms, 256 k-points, bands at 56 k-points): 14 s on 4 vCPUs (AMD EPYC).", "Our DFT code, r²SCAN single point with band energies, 9 runs (10 atoms, 256 k-points): from 5 s (bands at 126 k-points) to 22 s (bands at 952 k-points) on 16 vCPUs (AMD EPYC), summing to 2.1 min.", "BoltzTraP2, band interpolation and Boltzmann transport, 5 runs (10 atoms, 6 bands): from 6 s (56 irreducible k-points) to 25 s (1,904 irreducible k-points) on 4 vCPUs (AMD EPYC), summing to 50 s.", "Together these used 38 vCPU-minutes."]}}